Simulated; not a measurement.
{"formula": "Cs2TlCa2F7", "space_group": "I4/mmm", "property": "effective masses", "method": {"name": "r²SCAN without spin–orbit coupling or phonons, as the bare bands' conductivity masses, averaged over each edge's carriers at 300 K", "program": "The DFT code and BoltzTraP2 26.3.1", "known_error": "Without spin–orbit coupling, masses in compounds of Tl, Pb, Bi, Po or At can be far off, and in our tests on two lead chalcogenides were about four times the measured ones or more."}, "notes": ["A carrier's mass is the harmonic mean over directions.", "The distance to the next band is the least at one k-point, among the states within 0.1 eV of the edge.", "Spin–orbit coupling on its heavy atoms can change the masses markedly.", "Values are capped at 50 mₑ. A heavier mass is only rough, and the interpolation's noise can make it far too light.", "Coordinates of k are in the reciprocal axes of the conventional cell.", "The remaining notes are on the crystal's structure and ground state.", "Without spin–orbit coupling, the gap in r²SCAN of a halide of Tl or Pb is typically about 10% too narrow.", "With spin–orbit coupling a gap in r²SCAN is usually too narrow, so it needn't be nearer the real one than the gap without."], "structure": {"cell": {"a": 4.47, "c": 23.73}, "sites": [["Cs", "4e", 0, 0, 0.1863], ["Tl", "2a", 0, 0, 0], ["Ca", "4e", 0, 0, 0.4064], ["F", "2b", 0, 0, 0.5], ["F", "4e", 0, 0, 0.3115], ["F", "8g", 0, 0.5, 0.0922]], "relaxed_in": "r²SCAN", "starting_structure": "a calculated one from the Alexandria database"}, "values": {"electron_mass_mₑ": 0.82, "electron_masses_by_direction_mₑ": {"in the ab plane": 0.55, "along c": "over 50"}, "electron_density_of_states_mass_mₑ": 2.6, "effective_density_of_conduction_states_at_300_K_per_cm3": 1.1e+20, "conduction_bottom_at": "zone-boundary point k = (0.5, 0, 0.5)", "distance_to_the_next_conduction_band_eV": 0.99, "hole_mass_mₑ": 2.5, "hole_masses_by_direction_mₑ": {"in the ab plane": 1.7, "along c": "over 50"}, "hole_density_of_states_mass_mₑ": 5.1, "effective_density_of_valence_states_at_300_K_per_cm3": 2.9e+20, "valence_top_at": "zone-boundary point k = (0.5, 0, 0.5)", "distance_to_the_next_valence_band_eV": 0.58}, "ground_state": {"method": "r²SCAN", "program": "dft", "energy_above_hull_meV_per_atom": 36, "magnetic_order": "none"}, "notes_on_the_results": {"notes": ["Electrons, whose edge lies at the zone-boundary point k = (0.5, 0, 0.5): 0.55 mₑ in the ab plane and 23000 along c, with a harmonic mean of 0.82. Their density-of-states mass, with all bands and valleys, is 2.62 mₑ. At the edge's own wavevector, the next band lies 1.14 eV higher. Among the states within 0.1 eV of the edge, that vertical distance falls to about 0.99 eV.", "Holes, whose edge lies at the zone-boundary point k = (0.5, 0, 0.5): 1.68 mₑ in the ab plane and 1900 along c, with a harmonic mean of 2.52. Their density-of-states mass, with all bands and valleys, is 5.06 mₑ. At the edge's own wavevector, the next band lies 0.70 eV lower. Among the states within 0.1 eV of the edge, that vertical distance falls to about 0.58 eV."]}, "run_times": {"this_property": ["r²SCAN single point with band energies, 2 runs (12 atoms, 49 k-points): 10 s (bands at 2 k-points) and 17 s (bands at 30 k-points) on 4 vCPUs (Intel Xeon).", "r²SCAN single point with band energies, 4 runs (12 atoms, 49 k-points): from 13 s (bands at 140 k-points) to 22 s (bands at 320 k-points) on 16 vCPUs (Intel Xeon), summing to 73 s.", "BoltzTraP2, band interpolation and Boltzmann transport (12 atoms, 2 bands, 283 irreducible k-points): 4 s on 4 vCPUs (AMD EPYC).", "Together these used 22 vCPU-minutes."]}}